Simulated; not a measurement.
{"formula": "Zn5Ga2Al4", "space_group": "C2/m", "property": "plasma frequency and Fermi velocity", "method": {"name": "r²SCAN", "program": "The DFT code and BoltzTraP2 26.3.1", "known_error": "In our tests on 28 metals, its plasma frequencies missed the measured ones by 13% in the median and were mostly too high, most of all in the magnets Fe and FeSn, at 1.7 and 2.6 times the measured."}, "notes": ["BoltzTraP2 interpolated the bands from 7492 irreducible k-points. The sums over the Fermi surface are at 300 K, without spin–orbit coupling. The plasma frequency is Drude's, unscreened. All electrons are taken to have one mean free path λ, which isn't calculated. Correlations that make electrons heavier are left out."], "caution": "The crystal's structure or ground state is in some doubt; see the notes after the results.", "structure": {"cell": {"a": 22.138, "b": 2.729, "c": 6.238, "beta": 100.33}, "sites": [["Zn", "2a", 0, 0, 0], ["Zn", "4i", 0.2769, 0, 0.1766], ["Zn", "4i", 0.3244, 0, 0.8146], ["Ga", "4i", 0.4067, 0, 0.1733], ["Al", "4i", 0.1503, 0, 0.5152], ["Al", "4i", 0.4595, 0, 0.633]], "relaxed_in": "r²SCAN", "starting_structure": "a calculated one from the Alexandria database"}, "values": {"plasma_frequency_eV": 6.45, "rms_fermi_velocity_1e5_m_per_s": 9.29, "resistivity_times_mean_free_path_1e-16_ohm_m2": 11.9, "lowest_plasma_frequency_eV": 5.5, "highest_plasma_frequency_eV": 6.95, "resistivity_times_mean_free_path_along_best_axis_1e-16_ohm_m2": 10.2, "resistivity_times_mean_free_path_along_worst_axis_1e-16_ohm_m2": 15.5}, "ground_state": {"method": "r²SCAN", "program": "dft", "energy_above_hull_meV_per_atom": 88, "magnetic_order": "none"}, "notes_on_the_results": {"notes": ["The plasma frequency is 6.95 eV at 20° from [101], 6.81 along b and 5.50 at 26° from c, with a root mean square of 6.45. On their own k-mesh, these sums have 0.31 states per eV and atom at the Fermi level.", "The resistivity times λ is 10.2 × 10⁻¹⁶ Ω m² along b, 11.1 at 24° from [101] and 15.5 at 30° from c, with a harmonic mean of 11.9.", "The remaining notes are on the crystal's structure and ground state.", "The crystal's relaxation moved far from the starting structure.", "Started from a learned potential's guess instead, DFT relaxes the crystal into another form, with space group C2/m and 16.33 Å³ per atom, which is 13 meV per atom lower, and which the energy above the hull doesn't count."]}, "run_times": {"this_property": ["r²SCAN single point with band energies, 16 runs (11 atoms, 315 k-points): from 8 s (bands at 364 k-points) to 24 s (bands at 1,248 k-points) on 16 vCPUs, summing to 4.6 min.", "BoltzTraP2, band interpolation and Boltzmann transport, 4 runs (11 atoms, 8 bands): from 14 s (138 irreducible k-points) to 48 s (2,691 irreducible k-points) on 4 vCPUs (Intel Xeon), summing to 94 s.", "BoltzTraP2, band interpolation and Boltzmann transport (11 atoms, 8 bands, 7,492 irreducible k-points): 2.7 min on 32 vCPUs (AMD EPYC).", "Together these used 2.7 vCPU-hours."]}}